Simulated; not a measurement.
{"step": "cyclo[C(CH2CH3)(SiCl)CHCHCHCH]* → (EtCp)* + SiCl*", "abbreviations": {"EtCp": "ethylcyclopentadienyl, C7H9"}, "face": "CoSi₂(111)", "about": "Part of a network of reactions for the thermal atomic layer deposition of CoSi2 on itself. The slab was cut from the crystal at rev-vdW-DF2's lattice (a = 5.349 Å), and is 10.7 Å thick, with its lowest 50% of atoms held and Si outermost. In rev-vdW-DF2 it had the lowest surface energy of 18 endings of 9 low-index faces that aren't polar, each in its smallest cell, at chemical potentials midway between those of the film's equilibria with its two neighbouring solids. In rev-vdW-DF2's tests of this slab with Cl, CO and an adatom, a finer k-mesh than the energies' moved an energy of adsorption by up to 0.02 eV (1.6%), a wider cell (where the site was the same) by 0.01 eV (1.2%), and more held layers by 0.09 eV (7.5%), where the percentages are of those energies' mean size.", "method": "Plane-wave PAW DFT in our DFT code. rev-vdW-DF2 made the structures and vibrations, from starts that learned potentials proposed, and r²SCAN+rVV10, optB88-vdW and RPBE are single points on those structures. optB88-vdW is close kin to rev-vdW-DF2, so their agreement shows little, and RPBE has no dispersion, so it binds large fragments too weakly. A star marks what is adsorbed. Each fragment is alone in its cell on a clean face, where a film that grows is crowded and rough. Energies are electronic, with no zero-point energy unless they say so. The slab is Co36Si72, with its lowest 54 atoms held, in a cell of 1.12 nm² by 30 Å, with a dipole correction. Its k-mesh is 2×2 shifted for structures and 3×3 shifted for energies, which are extrapolated from a Gaussian smearing of 0.2 eV. Each energy had a search for lower electronic states. rev-vdW-DF2's also tested for a magnet, and the other methods have spin only where it found one. Wavenumbers are with the slab held still, so by the reduced mass the stretch of a bond to one of its atoms is too low, by up to about half where that atom is much the lighter. Reactants and products are each at their lowest found, and apart, from runs that aren't among those timed here. Atoms count as bonded within 1.22 times the sum of their covalent radii plus 0.1 Å, and hollows of different stacking aren't told apart.", "search": "The learned potential PET-MAD began 18 scans and 40 guesses with the bonds half made, and refined the lowest, which it also tried at 24 other places. Another learned potential climbed from 32 copies of the lowest tops. DFT tried 3 of the lowest paths, and a lower one may exist. Moves between sites and conformers are taken to be faster than the step. One calculator jumped between all these structures, which is the likely cause of any warning on its trajectory's energy.", "known_errors": ["Against 15 barriers of small molecules on Ru, Rh, Ir and NiAl, derived from measurements (three are those of functionals that match molecular beams, one of them RPBE), the mean absolute error was 0.41 eV (46% of the mean size) in rev-vdW-DF2, 0.50 (55%) in r²SCAN+rVV10, 0.35 (39%) in optB88-vdW and 0.16 (18%) in RPBE. On average rev-vdW-DF2 put the 7 from the gas 0.56 eV (77%) too low, the 5 splittings on the surface 0.29 eV (31%) too low and the 3 recombinations 0.28 eV (22%) too high. In rev-vdW-DF2, 29 differences between them of over 0.2 eV (0.87 on average) were 58% off, and 86% had the right sign. So rev-vdW-DF2 missed our pass mark (0.2 eV and 25%, with differences under 50% off and 85% right in sign). RPBE met it. Trends between faces are barely tested. No measured case had a halogen, a precursor or a large ligand, or was on Mo or a silicide.", "A random 162 steps were searched again on PET-MAD alone, about three times as hard and from another seed. In rev-vdW-DF2 its top was over 0.1 eV lower (about 14% of a typical barrier) in 24, and that much higher in 11. Only 10 of the lower ones were converged saddles that lead to the products, and those were at most 0.5 eV lower.", "As a test of the program alone, VASP made r²SCAN+rVV10 single points on the same structures for 1099 steps of smaller fragments without spin. Its barriers differed from our DFT code's by a mean 0.004 eV (0.6% of their mean size), and by at most 0.03."], "outcome": "The top is a saddle that was converged on DFT's forces, with a negative curvature along its mode. DFT relaxations from its two sides gave the structures before and after it. Those could stop at 0.05 eV/Å, so either may be a shelf and no true minimum.", "top_above_the_reactants_eV": {"rev-vdW-DF2": 0.9, "r²SCAN+rVV10": 1.06, "optB88-vdW": 0.87, "RPBE": 0.66, "range": "0.40 eV, 46% of their mean size (0.19 eV without RPBE)"}, "reaction_energy_eV": {"rev-vdW-DF2": -0.22, "r²SCAN+rVV10": -0.51, "optB88-vdW": 0.02, "RPBE": -0.53, "range": "0.55 eV, 172% of their mean size (0.53 eV without RPBE)", "signs": "too near zero to tell"}, "rates": {"about": "By transition-state theory, at kT/h over the highest in free energy of the top and the two sides, with no tunnelling, diffusion or count of equivalent paths. Where two fragments meet, a constant is per site, and is to be multiplied by both coverages. The adsorbate's atoms vibrate harmonically on a rigid slab, with imaginary modes and those under 50 cm⁻¹ raised to that, which understates the entropy of what is loosely bound.", "°C": [200, 300, 400], "forward": {"rev-vdW-DF2_zero_point_change_to_the_top_eV": -0.03, "rev-vdW-DF2_prefactor_over_the_top_at_300_°C_per_s": "1.4e+14", "log10_rate_constant_per_s": {"rev-vdW-DF2": [4.8, 6.5, 7.7], "r²SCAN+rVV10": [3.0, 5.1, 6.5], "optB88-vdW": [5.0, 6.7, 7.9], "RPBE": [7.3, 8.6, 9.5], "range": [4.3, 3.5, 3.0], "range_without_RPBE": [2.0, 1.6, 1.4]}}, "backward": {"rev-vdW-DF2_zero_point_change_to_the_top_eV": -0.01, "rev-vdW-DF2_prefactor_over_the_top_at_300_°C_per_s": "2.2e+13", "log10_rate_constant_per_s": {"rev-vdW-DF2": [1.6, 3.7, 5.2], "r²SCAN+rVV10": [-3.3, -0.3, 1.7], "optB88-vdW": [4.3, 5.9, 7.1], "RPBE": [0.8, 3.1, 4.6], "range": [7.6, 6.2, 5.4], "range_without_RPBE": [7.6, 6.2, 5.4]}}}, "in_rev-vdW-DF2": {"apart": {"cyclo[C(CH2CH3)(SiCl)CHCHCHCH]*": "Si to 1 Co and 1 Si; C to 1 Si (×2)", "(EtCp)*": "C to 1 Si; C to 1 Co and 1 Si (×2)", "SiCl*": "Si to 3 Co and 4 Si"}, "along_the_path": {"before": {"eV_against_the_top_on_the_structures_mesh": -0.59, "parting_C8–Si9_Å": 1.96, "bonded": "Si to 1 Co and 1 Si"}, "top": {"eV_against_the_top_on_the_structures_mesh": 0.0, "parting_C8–Si9_Å": 2.54, "bonded": "Si to 1 Co and 2 Si; C to 1 Si"}, "after": {"eV_against_the_top_on_the_structures_mesh": -0.28, "parting_C8–Si9_Å": 3.34, "bonded": "Si to 1 Co and 2 Si; C to 1 Si"}}, "at_the_top": {"bonds_to_the_slab_Å": {"Si9–Co(s)": [2.33], "Si9–Si(s)": [2.41, 2.46], "C15–Si(s)": [2.1]}, "own_bonds_Å": {"C1–C5": 1.53, "C5–C8": 1.52, "Si9–Cl10": 2.12, "C8–C11": 1.47, "C11–C13": 1.36, "C13–C15": 1.48, "C8–C17": 1.41, "C15–C17": 1.44}, "bader_charge_e": -0.28, "bader_charges_e": {"C1": 0.03, "C5": 0.06, "C8": -0.12, "Si9": 0.78, "Cl10": -0.72, "C11": -0.04, "C13": -0.04, "C15": -0.4, "C17": -0.05}, "work_function_eV": {"clean": 5.15, "with_it": 4.46}, "d_band_centre_of_the_bonded_atoms_when_clean_eV": -1.26, "largest_move_of_a_slab_atom_Å": 0.08, "wavenumbers_cm-1": "189i 26 49 59 75 100 108 121 155 172 189 229 239 249 309 396 459 534 574 630 719 745 757 790 836 874 891 962 987 1004 1042 1048 1064 1162 1210 1243 1279 1300 1333 1369 1396 1433 1440 1449 1502 2911 2944 2992 3007 3017 3043 3107 3130 3137", "structure_Å": "C1 0.00 0.00 4.00; H2 0.01 0.72 3.17; H3 0.45 0.49 4.87; H4 0.66 -0.83 3.71; C5 -1.41 -0.47 4.33; H6 -1.38 -1.15 5.20; H7 -2.04 0.38 4.64; C8 -2.12 -1.26 3.24; Si9 -2.40 0.57 1.50; Cl10 -2.70 2.13 2.91; C11 -3.53 -1.66 3.33; H12 -4.30 -1.06 3.82; C13 -3.72 -2.85 2.70; H14 -4.65 -3.40 2.58; C15 -2.43 -3.30 2.14; H16 -2.15 -4.35 2.16; C17 -1.47 -2.31 2.56; H18 -0.39 -2.40 2.42; Co(s) -2.36 1.34 -0.70; Si(s) -0.44 0.18 0.06; Si(s) -4.29 0.16 0.07; Si(s) -2.38 -3.10 0.04"}}, "run_times": ["a search for a fragment's poses with the learned potential PET-MAD (126 atoms): 2,169 s on 16 vCPUs (Intel Xeon).", "a search for a step's saddles with the learned potential PET-MAD (126 atoms): 2,249 s on 16 vCPUs (AMD EPYC).", "rev-vdW-DF2 search for a saddle and its ends in our DFT code, with the learned potential PET-MAD choosing the steps, 2 runs (126 atoms): 727 to 2,173 s each on 16 vCPUs (AMD EPYC, Intel Xeon).", "rev-vdW-DF2 relaxation of a slab in our DFT code (108 atoms): 32 s on 16 vCPUs (AMD EPYC).", "rev-vdW-DF2 single point on a slab in our DFT code, with a search for lower electronic states, 3 runs (108 to 126 atoms): 27 to 765 s each on 16 vCPUs (AMD EPYC, Intel Xeon).", "r²SCAN+rVV10 single point on a slab in our DFT code, with a search for lower electronic states, 2 runs (108 to 126 atoms): 159 to 271 s each on 16 vCPUs (AMD EPYC).", "optB88-vdW single point on a slab in our DFT code, with a search for lower electronic states, 2 runs (108 to 126 atoms): 43 to 95 s each on 16 vCPUs (AMD EPYC).", "RPBE single point on a slab in our DFT code, with a search for lower electronic states, 2 runs (108 to 126 atoms): 38 to 113 s each on 16 vCPUs (AMD EPYC, Intel Xeon).", "searches for saddles and their ends with a learned potential, and not DFT (126 atoms): 27 s on one shared H100.", "rev-vdW-DF2 force constants of an adsorbate by finite differences in our DFT code, 3 runs (126 atoms): 733 to 1,934 s each on 16 vCPUs (AMD EPYC, Intel Xeon)."]}